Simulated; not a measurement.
{"property": "XPS core-level shifts at a defect", "host": "zinc-blende AlAs", "formula": "AlAs", "space_group": "F-43m", "defect": "Te on a site of As next to an interstitial H", "symbol": "Te_As–H_i(0)", "charge": 0, "series": ["Core-level shifts of Te in zinc-blende AlAs", "Core-level shifts of the host's atoms around a guest on a site of As next to an interstitial H in zinc-blende AlAs"], "method": "Every value is calculated by DFT, and not measured, in the plane-wave PAW program VASP 6.6.1. The cell has 216 sites, on a lattice from r²SCAN in our DFT code, with one mean-value k-point, a cutoff of 320 eV and the PAW files Al_GW, As_GW, H and Te_GW. The start is the lowest state of this charge in an earlier search of many sites, shapes and spins, in r²SCAN and HSE06. Its relaxation is in the meta-GGA r²SCAN, as a closed shell. That state's bonds, charges and core levels are used to choose at most three atoms, within 5.5 Å of the defect. On that structure, r²SCAN, the screened hybrid HSE06 and the GGA PBEsol give each one's binding energy as the difference of two total energies (ΔSCF), without and with a whole core hole. Its electron leaves the cell, the valence electrons relax, and the atoms and the other core electrons are held. The hole has no spin, and there is no spin–orbit coupling. Such an energy holds a constant of the PAW file, so only its shift is given, from a reference in the same supercell. Our own code aligns each cell with the perfect one by its far atoms' core levels, and takes out the potential of a charged defect's images, as Kumagai and Oba's point charges (Phys. Rev. B 89, 195205) in the crystal's calculated static permittivity. Bader charges are from critic2, with the smooth valence density summed in the whole density's basins, so they can differ from all-electron ones. The warm-ups start from neutral atoms' density, which in a charged cell draws a harmless warning from VASP's mixer (BRMIX).", "definitions": "A positive shift is to a higher binding energy. It's that between two peaks of one sample, with one Fermi level, in the limit of few defects. A defect that moves the Fermi level also moves all the peaks together, which isn't counted. A charged defect's own potential is counted, with no screening by free carriers or by a nearby defect of the other sign. The initial-state part is from the Kohn–Sham core level in the ground state, and the screening part is the rest, which is negative where the electrons screen the hole better than at the reference. The final state is the one that an SCF with a closed shell reached, and there are no satellites, widths or intensities. Few atoms lie beside a dilute defect, so a shift doesn't show that its peak could be seen. A small v is a vacancy.", "lab_check": "This method missed its lab check, whose mark was a mean miss of 25%. On 36 shifts of a host's atom with one or two known bonds changed, r²SCAN's mean miss was 0.63 eV, or 56% of the measured shifts' mean size (59% in HSE06 and 52% in PBEsol). Of the 34 that were measured at 0.3 eV or more, it gave 33 the right sign and 1 almost no shift, but it gave the smaller shift of Si–H in silicon the wrong sign. All are lines of O, C, Si, Ge or As, so no metal's line was checked, and none was measured at a lone defect in a bulk crystal. They are of the same bond at a surface, at an interface or in a film, where its strain, screening and charge differ. Our shift was too large in 13 of the 14 where our defect was charged (mostly O–H), and too small in 15 of the 22 where it was neutral. On 6 shifts between two forms of a guest, mostly in heavily doped or implanted samples, r²SCAN's mean miss was 2.55 eV (89%), with every sign right. Most of that miss is from two shifts in SiO₂ between forms of opposite charge, which it made about 2.5 times too large.", "known_error": "In our tests in r²SCAN, a cell about twice as large moved 35 shifts at 16 charged defects by a mean 0.02 eV (1.5% of their mean size) and at most 0.08, and 12 shifts at 6 neutral ones by a mean 0.04 eV (6%) and at most 0.15, at a deep defect in silicon. A cutoff of 600 eV with harder PAW files for the light elements moved 20 shifts by a mean 0.01 eV (0.7%). Like atoms' core levels in the perfect cells differ by up to 0.04 eV, and mostly by under 0.01, so a shift of under 0.1 eV means little. Searching 61 defects again, with three times the random moves, found a lower state at 7 of their 183 stable charges (4%).", "notes": ["H has no core level.", "With one k-point, atoms that should be alike beside a deep defect in silicon can differ in their places and shifts, and the most shifted of them is the one given. This host has shown the same error.", "In our tests on a few gas molecules, the frozen core of this PAW file for Al put two Al 2p shifts a mean 0.15 eV (12%) off all-electron ΔSCF's in PySCF.", "This PAW file for As freezes the shallow 3d shell that holds the hole, which can put its shifts off, above all beside O or F. "], "lines": [{"line": "Te 3d", "atom": "Te1", "which": "the defect's own Te", "neighbours_in_r²SCAN": "4 Al at 2.66 to 3.13 Å", "Bader_charge_in_r²SCAN_e": -1.36, "against": "the line of Te_As(+1) in the same crystal", "shift_eV": {"r²SCAN": -0.72, "HSE06": -0.72, "PBEsol": -0.66}, "agreement_between_methods": "The three methods agree on the sign. They span 0.06 eV, or 9% of their mean size.", "parts_in_r²SCAN_eV": {"initial_state": -0.72, "screening": 0.0}, "alignment_and_images_included_in_r²SCAN_eV": -0.23, "reference_sites_in_r²SCAN": [{"neighbours": "4 Al at 2.69 Å", "Bader_charge_e": -1.42}]}, {"line": "Al 2p", "atom": "Al3", "which": "the Al whose bonds the defect changes most, or one of several such, which is on or near a site of its own, 1.7 Å from the nearest part of the defect", "neighbours_in_r²SCAN": "1 H at 1.67 Å, 3 As at 2.43 Å and 1 Te at 3.13 Å", "Bader_charge_in_r²SCAN_e": 2.04, "against": "the line of Al in the perfect crystal", "shift_eV": {"r²SCAN": -0.35, "HSE06": -0.35, "PBEsol": -0.35}, "agreement_between_methods": "The three methods agree on the sign. They span 0.00 eV, or 0% of their mean size.", "parts_in_r²SCAN_eV": {"initial_state": -0.38, "screening": 0.03}, "alignment_and_images_included_in_r²SCAN_eV": 0.03, "reference_sites_in_r²SCAN": [{"neighbours": "4 As at 2.46 Å", "Bader_charge_e": 1.99}]}, {"line": "As 3d", "atom": "As13", "which": "of the As at and around the defect, the one with the largest initial-state shift, which is on or near a site of its own, 3.0 Å from the nearest part of the defect", "neighbours_in_r²SCAN": "4 Al at 2.43 to 2.46 Å", "Bader_charge_in_r²SCAN_e": -2.0, "against": "the line of As in the perfect crystal", "shift_eV": {"r²SCAN": -0.13, "HSE06": -0.13, "PBEsol": -0.12}, "agreement_between_methods": "The three methods agree on the sign. They span 0.01 eV, or 8% of their mean size.", "parts_in_r²SCAN_eV": {"initial_state": -0.13, "screening": 0.0}, "alignment_and_images_included_in_r²SCAN_eV": 0.03, "reference_sites_in_r²SCAN": [{"neighbours": "4 Al at 2.46 Å", "Bader_charge_e": -1.99}]}], "structure_in_r²SCAN": {"shape": "One Te lies on a 4-fold site of As, with 4 Al at 2.66 to 3.13 Å. One H lies between the sites, with 1 Al at 1.67 Å. Those two atoms are 4.79 Å apart.", "largest_force_eV_per_Å": 0.02, "triplet_above_the_closed_shell_at_this_structure_and_k_point_eV": 2.1, "nearest_and_most_shifted_atoms": {"columns": "atom, x, y and z (Å from the defect's middle), Bader charge (e), and initial-state shift (eV; Al 2p, As 3d and Te 3d) from its own site in the perfect crystal, or for one of the defect's own atoms from its reference", "rows": ["Te1 -1.384 1.383 -1.384 -1.36 -0.72", "H2 1.384 -1.383 1.384 -0.78 –", "Al3 0.421 -0.422 0.422 +2.04 -0.38", "Al4 2.750 0.019 2.750 +2.01 -0.09", "Al5 2.751 -2.751 -0.020 +2.01 -0.09", "Al6 -0.020 -2.751 2.752 +2.01 -0.09", "Al7 0.018 2.978 -2.979 +1.98 +0.23", "Al8 -2.979 2.978 0.018 +1.98 +0.23", "Al9 -2.979 -0.019 -2.979 +1.98 +0.23", "As10 4.241 -1.361 1.361 -1.98 -0.12", "As11 1.360 -1.361 4.242 -1.98 -0.12", "As12 1.360 -4.242 1.361 -1.98 -0.12", "As13 1.403 1.572 1.403 -2.00 -0.13", "As14 -1.571 -1.403 1.403 -2.00 -0.13", "As15 1.403 -1.403 -1.572 -2.00 -0.13", "As16 1.379 1.478 -4.341 -1.99 +0.08", "As17 -1.453 -4.195 4.194 -1.99 -0.13"]}, "references": {"Te_As(+1)": "One Te lies on a 4-fold site of As, with 4 Al at 2.69 Å."}, "primitive_cell_Å": ["2.8394 -2.8394 0.0000", "-2.8394 0.0000 -2.8393", "2.8394 2.8394 0.0000"], "supercell_matrix": [[-3, -6, -3], [-3, 0, 3], [-3, 0, -3]], "nearest_image_Å": 17}, "run_times": ["r²SCAN relaxation in VASP, with core levels and a triplet's single point, 2 runs (216 to 217 atoms): 892 to 1,161 s each on 16 vCPUs (AMD EPYC).", "r²SCAN relaxation of the perfect cell in VASP, with core levels (216 atoms): 472 s on 16 vCPUs (AMD EPYC).", "r²SCAN single point in VASP, and its Bader charges in critic2, 3 runs (216 to 217 atoms): 317 to 393 s each on 16 vCPUs (AMD EPYC).", "r²SCAN single points without a core hole and with each, in VASP, from a semilocal warm-up, 4 runs (216 to 217 atoms): 561 to 1,108 s each on 16 vCPUs (AMD EPYC, Intel Xeon).", "HSE06 single point without a core hole, in VASP, from a semilocal warm-up, 3 runs (216 to 217 atoms): 947 to 1,480 s each on 16 vCPUs (AMD EPYC, Intel Xeon).", "HSE06 single point with a core hole, in VASP, from a semilocal warm-up, 6 runs (216 to 217 atoms): 1,190 to 1,848 s each on 16 vCPUs (AMD EPYC, Intel Xeon).", "PBEsol single points without a core hole and with each, in VASP, from a semilocal warm-up, 4 runs (216 to 217 atoms): 235 to 549 s each on 16 vCPUs (AMD EPYC, Intel Xeon).", "PBEsol single point without a core hole, in VASP, from a semilocal warm-up (216 atoms): 310 s on 16 vCPUs (AMD EPYC)."]}